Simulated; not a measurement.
{"formula": "Sr5Sn2", "space_group": "C2/c", "property": "Bader charges", "method": {"name": "r²SCAN, with Bader's analysis of the density", "program": "our DFT code", "known_error": "In our tests on over 100 crystals, our DFT code's and VASP's mean charges of an element differed by 0.01 e in the median, and by about 0.3 e at most, in perchlorates, where our DFT code's match a calculation with all the electrons."}, "notes": ["A Bader charge is not an oxidation state: in a salt it's usually smaller, and in an alloy it also counts how the atoms share the space.", "Our own script averages the atoms' charges, and gives any maximum of the density on a bond between two like atoms of a non-metal or metalloid to those atoms.", "Electrons between the atoms, as in an electride, count as an atom's unless the density has a maximum there.", "The values leave out spin–orbit coupling."], "caution": "Some of these results are doubtful; see the notes after them.", "values": {"mean_charges_e": {"Sr": null, "Sn": -2.62}, "mean_basin_volumes_Å3": {"Sr": 27.5, "Sn": 70.9}, "electrons_outside_the_atoms_per_formula_unit": null}, "structure": {"cell": {"a": 18.162, "b": 7.71, "c": 8.508, "beta": 95.51}, "sites": [["Sr", "4e", 0, 0.0603, 0.25], ["Sr", "8f", 0.0893, 0.3656, 0.9297], ["Sr", "8f", 0.2238, 0.0532, 0.3112], ["Sn", "8f", 0.1062, 0.2257, 0.5591]], "relaxed_in": "r²SCAN", "starting_structure": "a calculated one from the Alexandria database"}, "ground_state": {"method": "r²SCAN", "program": "our DFT code", "energy_above_hull_meV_per_atom": 54, "magnetic_order": "none"}, "notes_on_the_results": {"notes": ["The density has maxima away from the nuclei, whose 0.76 electrons per formula unit belong to no atom.", "Some are so faint that a small change of the density could remove them. Sr has +1.20 e with them and about +1.05 without, so its charge is not settled.", "The basins leave out 6% of the cell, where the density is under 0.001 electrons per bohr³ or belongs to no atom."]}, "run_times": {"this_property": ["Our DFT code, r²SCAN single point with Bader charges (14 atoms, 162 k-points): 20 s on 16 vCPUs (AMD EPYC)."]}}